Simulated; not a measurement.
{"formula": "CdZnO2", "space_group": "Pna2_1", "property": "point defect", "of": {"defect": "O vacancy", "site": ["O", "4a", 0.0614, 0.6076, 0.3634]}, "method": {"name": "HSE06 supercell at one k-point, with the atoms held where r²SCAN left them after a search in PBEsol, and corrected for its size", "program": "VASP 6.6.1, with our DFT code for the band gap and the permittivities, and pydefect 0.10.1 for the correction", "known_error": "Seven anion vacancies' levels were 0.5 eV from measured ones on average."}, "notes": ["Charges from +2 to 0 were calculated, in a supercell of 64 atoms whose images lie 10.6 Å apart. There, at one mean-value k-point, away from Γ, VASP relaxed eight defect structures with PBEsol, and then, with r²SCAN, the best at each charge that the defect held. A relaxation stops, often at its first step in the second functional, once it is predicted to gain under 4 meV more in the first or 8 meV in the second, and that gain is counted. One that runs out of steps may have up to 50 meV left. The size correction (after Kumagai and Oba) uses a static permittivity of 10.1 to 11.1 by axis, from our DFT code's perturbation theory with r²SCAN. That functional gives this crystal a direct gap of only 0.48 eV, so the permittivity is a rough one, from a coarse k-mesh that avoids the points of high symmetry. Of two sites it is on the one that is lowest at a charge of +2, by 0.00 eV in PBEsol. Its other charges were started only there, and on another site its levels may differ.", "The remaining notes are on the crystal's structure and ground state.", "The gap of an oxide of Zn, Cd, In or tetravalent Sn in r²SCAN is often half the real one."], "caution": "Some of these results are doubtful; see the notes after them.", "values": {"host_band_gap_eV": 1.6, "stable_charges": [2, 0], "further_charges_may_be_stable": true, "transition_levels": [{"charges": "+2/0", "above_valence_band_eV": 1.24, "below_conduction_band_eV": 0.36}]}, "structure": {"cell": {"a": 5.896, "b": 6.891, "c": 5.452}, "sites": [["Cd", "4a", 0.0898, 0.1229, 0], ["Zn", "4a", 0.0765, 0.6266, 0.0028], ["O", "4a", 0.0614, 0.6076, 0.3634], ["O", "4a", 0.1004, 0.1423, 0.4069]], "relaxed_in": "r²SCAN", "starting_structure": "a calculated one from the Alexandria database"}, "ground_state": {"method": "r²SCAN", "program": "our DFT code", "energy_above_hull_meV_per_atom": 41, "magnetic_order": "none"}, "notes_on_the_results": {"notes": ["VASP then ran HSE06 on three of the defect's structures and on the perfect cell, with the atoms held. Those are the states that were stable in r²SCAN or might become so, and the hybrid hasn't tested any other charge. The valence-band top is the perfect cell's highest level, moved by r²SCAN's step from its k-point to the true top, and the gap of 1.6 eV is HSE06's by our DFT code.", "As the Fermi level rises through the gap, the defect's charge goes from +2 to 0. (+2/0) lies 1.24 eV above the valence-band top and 0.36 eV below the conduction-band bottom. It takes more than one electron at once (negative U), and there the charge +1 lies 0.11 eV higher. No negative state was found to be stable in the gap.", "Counting from the valence-band top, the study from r²SCAN's energies, in the same gap, has (+2/0) at 1.22 eV.", "At a charge of +2, its 2 nearest Zn (at first 1.97 Å away) move about 0.45 Å outwards, and its 2 nearest Cd (at first 2.19 Å away) move about 0.35 Å outwards. At a charge of 0, its 2 nearest Zn (at first 1.97 Å away) move about 0.05 Å inwards, and its 2 nearest Cd (at first 2.19 Å away) move about 0.35 Å inwards.", "No run was made at a negative charge, since the search stops where PBEsol shows no level of the defect's own for more electrons, so such a state isn't ruled out.", "The remaining notes are on the crystal's structure and ground state.", "Learned potentials relaxed some other structures of this formula and put them higher, and DFT didn't calculate them, so one may still be lower."]}, "run_times": {"this_property": ["Our DFT code, r²SCAN single point (16 atoms, 48 k-points): 11 s on 4 vCPUs (AMD EPYC).", "Our DFT code, HSE06 single point (16 atoms, 90 k-points): 1.8 min on 16 vCPUs (AMD EPYC).", "Our DFT code, r²SCAN single point with band energies (16 atoms, 108 k-points, bands at 4 k-points): 20 s on 4 vCPUs (AMD EPYC).", "Our DFT code, r²SCAN DFPT permittivity and Born charges with their ground state (16 atoms, 32 k-points): 2.6 min on 16 vCPUs (AMD EPYC).", "Our DFT code, r²SCAN DFPT Γ-point phonons with their ground state (16 atoms, 32 k-points): 14 min on 16 vCPUs (AMD EPYC).", "pydefect, finite-size charge corrections, 9 runs: 2 to 3 s each on 4 vCPUs, summing to 20 s.", "Its runs, timed or not, include those on the perfect crystal, and the semilocal search for the defect's structures."]}}